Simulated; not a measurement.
{"defect": "a vacancy of In", "place": "5.1 Å into the In₀.₅Ga₀.₅As from interface 1, the (001) interface of In₀.₅Ga₀.₅As under InP", "stack": "In₀.₅Ga₀.₅As on InP(001)", "series": ["the In vacancy in a stack of In₀.₅Ga₀.₅As on InP(001), by its depth at interface 1, the (001) interface of In₀.₅Ga₀.₅As under InP"], "model": "The clean cell has 192 atoms and is 11.8 × 11.8 Å in the plane. It repeats 19 Å of In₀.₅Ga₀.₅As and 16 Å of InP, with no vacuum. The cell is a coherent (001) superlattice of 19 Å of In₀.₅Ga₀.₅As and 16 Å of InP, with InP's r²SCAN lattice constant in the plane (a = 5.907 Å). The In₀.₅Ga₀.₅As is stretched by 0.3%. An alloy is ordered, so that each site's four neighbours have their sublattice's mean composition, and its band edges differ somewhat from a random one's. Both interfaces have In–As bonds. It was built from the ideal lattices, and r²SCAN relaxed its atoms and its period.", "method": "Plane-wave PAW DFT in our DFT code, with waves that fade out about a cutoff of 510 eV and end at 561, the one k-point (¼, ¼, ¼) and 0.01 eV of Gaussian smearing. The meta-GGA r²SCAN and the screened hybrid HSE06 each relaxed all the atoms, at a fixed lattice. The learned potential PET-MAD, which knows no charge, relaxed 68 starts near this site and proposed 32 forms. Rough neutral single points, and then the relaxed states' orbitals, suggested which charges could be stable with the Fermi level between about -0.2 and 1.2 eV on HSE06's scale below. No charge past ±4 was tried, nor past ±2 in a cell that differs from the clean one only by an O atom or an added H. r²SCAN relaxed the likeliest forms, and some that were built by rule, with the charge +3, +2, +1, 0, −1, −2, −3 or −4. In each charge that it held, it also relaxed any new form among the lowest two that another learned potential found from those forms and 32 or more distortions. That search had two rounds, whose starts and forms are counted together, repeats included. The second had more and other distortions, and handed up to twice as many forms to r²SCAN. HSE06 relaxed the lowest of them and further starts, with the charge +3, +2, +1, 0, −1, −2 or −3. Each charge's lowest state was then solved again, in every functional, with a free spin and a search for lower electronic states. A charge counts only if it stays at the defect. Its periodic images are removed by this study's own solution of Komsa and Pasquarello's model, with a Gaussian charge and a fitted dipole between layers of calculated permittivity, lined up at the far atoms. As a check, HSE06 relaxed each state again in a cell of twice the area, without that search. A layer's band edges are calculated apart, in the same functional on a k-mesh, and lined up by the potential at its inner atoms. They are the bulk material's, and lack a thin layer's confinement, though a monolayer's are those of the lone sheet. A crystal's have r²SCAN's shift from spin–orbit coupling, which nothing else has, and a glass's lie in the tails of its bands. No energy has vibrations or temperature.", "known_errors": "Against 10 measured levels of dangling bonds at Si and SiC under SiO₂, HSE06 was 0.58 eV off on average (28% of the gap). That failed our check, as it did no better between like cases than predicting no change. On Si its +1/0 levels were on average 0.31 eV too low (28%), and its 0/−1 levels 0.13 eV too high (12%). On SiC those of a C adatom over a second-layer C, which may not be the measured centre, were 2.01 eV too high (62%). Against 46 measured levels of main-group defects in bulk crystals, placed in the middle of such stacks' channels, HSE06 gave a value for 43, and was 0.13 eV off on average (7% of the gap). That missed our marks, but beat predicting no change between like cases. Against 24 measured levels of transition metals placed likewise, HSE06 was 0.18 eV off on average (13% of the gap). That passed our check. Against 7 measured valence offsets of heterojunctions, HSE06 was 0.12 eV off on average (23% of their size). That missed our marks, but beat predicting no change between like cases. HSE06's isotropic hyperfine couplings were a median of 22% from 9 measured ones. That missed our marks, but beat predicting no change between like cases. This stack's HSE06 barrier for holes from In₀.₅Ga₀.₅As into InP, as a mean over its interfaces, is 0.11 eV (33%) over the median of 3 laboratories' measurements. A 4×4 k-mesh moved r²SCAN's formation energies of seven defects by up to 0.03 eV (about 1%) in a stack on Si that is 12 Å wide, and a Si vacancy's by 0.18 eV (about 5%) in one of 11 Å. The search for forms had one round unless the method says two, and it can miss a lower one, above all in a glass. After one round, a harder search put some charge over 0.1 eV lower in r²SCAN in 18 of 70 random defects, by 0.55 eV on average (19% of those formation energies) and up to 1.3. After two, a third round did so in 8 of 50 others, by 0.47 eV on average (23% of those formation energies) and up to 1.0. A state with fewer than two unpaired electrons had our DFT code's light search for lower electronic states, and its standard one lowered none of 180 such states. In 139 defects, VASP's r²SCAN levels on the same structures differed by 0.02 eV on average (0.8% of the first layer's HSE06 gap).", "notes": ["In HSE06's charge +3, +2, +1 and 0 a neighbouring As has moved into the vacant site and left its own, which makes another defect. So a level between such a charge and another joins two different defects.", "A cell of twice the area moves HSE06's energy of charge +1 by +0.16 eV, so the values aren't converged to better than that.", "At a level outside the gap of In₀.₅Ga₀.₅As, one of the two charges would in time give its carrier to those bands. It stays at the defect here, since this thin cell's gap is wider or its own atoms hold it."], "conventions": "Edges, levels and orbitals count from each functional's own valence edge of In₀.₅Ga₀.₅As, where that layer comes nearest to the defect. A formation energy has the Fermi level there, and exchanges atoms with tetragonal In. A solid element has its r²SCAN structure, a dense k-mesh, and no spin unless it's Cr, Mn, Fe, Co or Ni. A hybrid's energy for a metal is a doubtful zero, as the program often warned there of an unstable state, and its search lowered Co and Ni by 0.1 to 0.3 eV an atom. Atoms keep their numbers in the clean stack. The near atoms' places count from the defect's centre, with z across the layers. Each is at its periodic image nearest that, so a bond may cross the cell's edge. An IAO charge is an atom's charge in our DFT code's intrinsic atomic orbitals. A distortion includes any shift of whole layers against each other, which so small a cell can exaggerate.", "the_site_in_the_clean_stack_in_HSE06": {"atoms": [{"atom": "In73", "bonds_angstrom": ["As 2.625", "As 2.625", "As 2.626", "As 2.626"], "bond_angles_degrees": [105.4, 105.4, 110.4, 111.1, 111.1, 113.6], "iao_charge": 0.24}], "distances_between_its_neighbours_angstrom": [4.18, 4.18, 4.31, 4.33, 4.33, 4.39]}, "band_edges_eV": {"HSE06": {"In₀.₅Ga₀.₅As": {"valence": 0.0, "conduction": 0.51}, "InP": {"valence": -0.46, "conduction": 0.86}}, "HISS": {"In₀.₅Ga₀.₅As": {"valence": 0.0, "conduction": 0.83}, "InP": {"valence": -0.5, "conduction": 1.2}}, "TASK": {"In₀.₅Ga₀.₅As": {"valence": 0.0, "conduction": 0.82}, "InP": {"valence": -0.47, "conduction": 1.31}}, "r²SCAN": {"In₀.₅Ga₀.₅As": {"valence": 0.0, "conduction": 0.19}, "InP": {"valence": -0.42, "conduction": 0.58}}, "G₀W₀ from HSE06, in the bulk crystal, on HSE06's scale, with no like correction to the defect's levels": {"known_error": "G₀W₀'s edges aren't shown to be better than the hybrids'. It has no vertex terms or vibrations, its gap of Si is 1.41 eV, or 26% over the 1.12 measured at room temperature, and a start from r²SCAN made seven crystals' gaps 6 to 15% narrower.", "In₀.₅Ga₀.₅As": {"valence": -0.54, "conduction": 0.13}, "InP": {"valence": -1.03, "conduction": 0.44}}}, "lowest held charges as the Fermi level rises through the gap of In₀.₅Ga₀.₅As": {"HSE06": ["+3", "+1", "−2"], "HISS": ["+3", "+1", "−2", "−3"], "TASK": ["+1", "−2", "−3"], "r²SCAN": ["+1"]}, "charge_transition_levels": [{"charges": "+3/+2", "eV": {"HSE06": 0.28, "HISS": 0.45, "TASK": 0.12, "r²SCAN": 0.02}, "against In₀.₅Ga₀.₅As": {"in the gap": ["HSE06", "HISS", "TASK", "r²SCAN"]}, "in_HSE06": {"both_charges_can_be_the_lowest": false, "mass_weighted_distortion_angstrom_root_u": 8.5, "from the edges of In₀.₅Ga₀.₅As, eV": {"over_valence": 0.28, "under_conduction": 0.24}, "from the edges of InP, eV": {"over_valence": 0.74, "under_conduction": 0.58}, "at the fixed atoms of charge +3": {"vertical_level_eV": 0.6, "relaxation_energy_eV": 0.32}, "eV in a cell of twice the area": 0.3}}, {"charges": "+3/+1", "eV": {"HSE06": 0.02, "HISS": 0.23, "TASK": -0.14, "r²SCAN": -0.21}, "against In₀.₅Ga₀.₅As": {"in the gap": ["HSE06", "HISS"], "under the valence edge": ["TASK", "r²SCAN"]}, "in_HSE06": {"both_charges_can_be_the_lowest": true, "mass_weighted_distortion_angstrom_root_u": 34.5, "note": "The two charges differ in their bonds, so the distortion and any relaxation energy include that rebonding, which may have a barrier.", "from the edges of In₀.₅Ga₀.₅As, eV": {"over_valence": 0.02, "under_conduction": 0.49}, "from the edges of InP, eV": {"over_valence": 0.48, "under_conduction": 0.84}, "eV in a cell of twice the area": 0.07}}, {"charges": "+2/+1", "eV": {"HSE06": -0.24, "HISS": 0.01, "TASK": -0.4, "r²SCAN": -0.44}, "against In₀.₅Ga₀.₅As": {"under the valence edge": ["HSE06", "TASK", "r²SCAN"], "in the gap": ["HISS"]}, "in_HSE06": {"both_charges_can_be_the_lowest": false, "mass_weighted_distortion_angstrom_root_u": 33.8, "note": "The two charges differ in their bonds, so the distortion and any relaxation energy include that rebonding, which may have a barrier.", "from the edges of In₀.₅Ga₀.₅As, eV": {"over_valence": -0.24, "under_conduction": 0.75}, "from the edges of InP, eV": {"over_valence": 0.23, "under_conduction": 1.09}, "at the fixed atoms of charge +2": {"vertical_level_eV": 0.43, "relaxation_energy_eV": 0.67}, "eV in a cell of twice the area": -0.16}}, {"charges": "+1/0", "eV": {"HSE06": 0.81, "HISS": 1.06, "TASK": 0.74, "r²SCAN": 0.53}, "against In₀.₅Ga₀.₅As": {"over the conduction edge": ["HSE06", "HISS", "r²SCAN"], "in the gap": ["TASK"]}, "in_HSE06": {"both_charges_can_be_the_lowest": false, "mass_weighted_distortion_angstrom_root_u": 8.1, "from the edges of In₀.₅Ga₀.₅As, eV": {"over_valence": 0.81, "under_conduction": -0.3}, "from the edges of InP, eV": {"over_valence": 1.28, "under_conduction": 0.04}, "at the fixed atoms of charge +1": {"vertical_level_eV": 1.08, "relaxation_energy_eV": 0.27}, "at the fixed atoms of charge 0": {"vertical_level_eV": 0.32, "relaxation_energy_eV": 0.49}, "eV in a cell of twice the area": 0.79}}, {"charges": "+1/−2", "eV": {"HSE06": 0.49, "HISS": 0.61, "TASK": 0.3, "r²SCAN": 0.23}, "against In₀.₅Ga₀.₅As": {"in the gap": ["HSE06", "HISS", "TASK"], "over the conduction edge": ["r²SCAN"]}, "in_HSE06": {"both_charges_can_be_the_lowest": true, "mass_weighted_distortion_angstrom_root_u": 23.7, "note": "The two charges differ in their bonds, so the distortion and any relaxation energy include that rebonding, which may have a barrier.", "from the edges of In₀.₅Ga₀.₅As, eV": {"over_valence": 0.49, "under_conduction": 0.03}, "from the edges of InP, eV": {"over_valence": 0.95, "under_conduction": 0.37}, "eV in a cell of twice the area": 0.45}}, {"charges": "0/−1", "eV": {"HSE06": 0.31, "HISS": 0.24, "TASK": -0.14, "r²SCAN": -0.03}, "against In₀.₅Ga₀.₅As": {"in the gap": ["HSE06", "HISS"], "under the valence edge": ["TASK", "r²SCAN"]}, "in_HSE06": {"both_charges_can_be_the_lowest": false, "mass_weighted_distortion_angstrom_root_u": 22.8, "note": "The two charges differ in their bonds, so the distortion and any relaxation energy include that rebonding, which may have a barrier.", "from the edges of In₀.₅Ga₀.₅As, eV": {"over_valence": 0.31, "under_conduction": 0.21}, "from the edges of InP, eV": {"over_valence": 0.77, "under_conduction": 0.55}, "at the fixed atoms of charge 0": {"vertical_level_eV": 0.88, "relaxation_energy_eV": 0.57}, "eV in a cell of twice the area": 0.25}}, {"charges": "−1/−2", "eV": {"HSE06": 0.34, "HISS": 0.53, "TASK": 0.3}, "against In₀.₅Ga₀.₅As": {"in the gap": ["HSE06", "HISS", "TASK", "r²SCAN"]}, "in_HSE06": {"both_charges_can_be_the_lowest": false, "mass_weighted_distortion_angstrom_root_u": 3.9, "from the edges of In₀.₅Ga₀.₅As, eV": {"over_valence": 0.34, "under_conduction": 0.17}, "from the edges of InP, eV": {"over_valence": 0.81, "under_conduction": 0.52}, "at the fixed atoms of charge −1": {"vertical_level_eV": 0.52}, "at the fixed atoms of charge −2": {"relaxation_energy_eV": 0.16}, "eV in a cell of twice the area": 0.32}}, {"charges": "−2/−3", "eV": {"HSE06": 0.58, "HISS": 0.8, "TASK": 0.56, "r²SCAN": 0.41}, "against In₀.₅Ga₀.₅As": {"over the conduction edge": ["HSE06", "r²SCAN"], "in the gap": ["HISS", "TASK"]}, "in_HSE06": {"both_charges_can_be_the_lowest": true, "mass_weighted_distortion_angstrom_root_u": 4.3, "from the edges of In₀.₅Ga₀.₅As, eV": {"over_valence": 0.58, "under_conduction": -0.07}, "from the edges of InP, eV": {"over_valence": 1.05, "under_conduction": 0.28}, "at the fixed atoms of charge −2": {"vertical_level_eV": 0.87, "relaxation_energy_eV": 0.29}, "at the fixed atoms of charge −3": {"vertical_level_eV": 0.42, "relaxation_energy_eV": 0.16}, "eV in a cell of twice the area": 0.51}}], "U = E(q+1) + E(q−1) − 2E(q), in eV, by q": {"+2": {"HSE06": -0.51, "HISS": -0.44, "TASK": -0.52, "r²SCAN": -0.45}, "+1": {"HSE06": 1.05, "HISS": 1.05, "TASK": 1.14, "r²SCAN": 0.97}, "0": {"HSE06": -0.51, "HISS": -0.82, "TASK": -0.88, "r²SCAN": -0.57}, "−1": {"HSE06": 0.03, "HISS": 0.28, "TASK": 0.44, "r²SCAN": 0.21}, "−2": {"HSE06": 0.24, "HISS": 0.28, "TASK": 0.26, "r²SCAN": 0.23}}, "charge_states": [{"charge": "+3", "formation_energy_eV": {"HSE06": 2.79, "HISS": 2.86, "r²SCAN": 3.48}, "in_HSE06": {"net_spin_moment_mu_B": 0, "atoms": [{"atom": "As81", "bonds_angstrom": {"As88": 2.482, "As71": 2.492, "As66": 2.52}, "bond_angles_degrees": [103.0, 104.3, 105.0], "iao_charge": 0.08, "iao_charge_in_the_clean_stack": -0.17}, {"atom": "As88", "bonds_angstrom": {"As81": 2.482, "Ga80": 2.517, "Ga95": 2.53, "In90": 2.671}, "bond_angles_degrees": [105.2, 105.9, 106.5, 109.6, 111.9, 116.9], "iao_charge": -0.05, "iao_charge_in_the_clean_stack": -0.17}, {"atom": "As71", "bonds_angstrom": {"As81": 2.492, "Ga79": 2.531, "Ga63": 2.536, "In57": 2.668}, "bond_angles_degrees": [105.1, 107.1, 107.5, 107.7, 111.0, 117.7], "iao_charge": -0.04, "iao_charge_in_the_clean_stack": -0.17}, {"atom": "As66", "bonds_angstrom": {"As81": 2.52, "Ga78": 2.542, "Ga61": 2.56, "In58": 2.663}, "bond_angles_degrees": [106.1, 106.2, 109.3, 110.6, 111.0, 113.4], "iao_charge": -0.04, "iao_charge_in_the_clean_stack": -0.17}, {"atom": "Ga77", "bonds_angstrom": {"As65": 2.403, "As69": 2.41, "As85": 2.42}, "bond_angles_degrees": [117.9, 118.0, 121.0], "iao_charge": 0.25, "iao_charge_in_the_clean_stack": 0.1}, {"atom": "In89", "bonds_angstrom": {"As103": 2.559, "As97": 2.572, "As87": 2.574}, "bond_angles_degrees": [115.3, 117.0, 122.0], "iao_charge": 0.38, "iao_charge_in_the_clean_stack": 0.25}, {"atom": "Ga93", "bonds_angstrom": {"As98": 2.389, "As101": 2.4, "As86": 2.412}, "bond_angles_degrees": [116.7, 119.0, 120.6], "iao_charge": 0.23, "iao_charge_in_the_clean_stack": 0.11}], "distances_across_the_defect_angstrom": {"As81–As88": 2.48, "As81–As71": 2.49, "As81–As66": 2.52, "As88–As71": 3.89, "As71–As66": 3.96, "As88–As66": 3.97}, "new_bonds_angstrom": {"As66–As81": 2.52, "As71–As81": 2.49, "As81–As88": 2.48}, "broken_bonds_angstrom": {"Ga77–As81": 4.6, "As81–In89": 4.4, "As81–Ga93": 4.57}, "largest_move_of_a_host_atom_angstrom": {"within 5 Å": 2.51, "beyond": 0.12}, "localised_orbitals": [{"eV": 0.56, "spin": "both", "filling": 0.0, "share_on_the_near_atoms": 0.57, "largest_shares": {"In89": 0.11, "As81": 0.09, "Ga77": 0.09, "Ga93": 0.07}}], "included_correction_for_periodic_images_eV": 0.21, "near_atoms_angstrom": {"As81": [0.0, 0.1, 0.09], "As66": [1.38, -1.37, -1.41], "As88": [-1.53, -1.45, 1.28], "As71": [-1.53, 1.32, -1.46], "Ga95": [-2.92, -0.01, 2.82], "Ga78": [2.87, -2.91, -0.04], "Ga61": [2.84, 0.04, -2.98], "In90": [0.0, -2.93, 2.9], "Ga79": [-2.93, 2.9, -0.07], "In57": [0.0, 2.89, -2.98], "Ga80": [-2.96, -2.95, -0.14], "In58": [-0.08, -2.94, -2.98], "Ga63": [-2.98, -0.07, -3.01], "In89": [-0.28, 3.2, 3.21], "Ga93": [3.27, -0.36, 3.25], "Ga77": [3.26, 3.32, -0.39], "As69": [4.3, 1.44, -1.5], "As86": [4.33, -1.51, 1.42], "As103": [-1.54, 1.31, 4.4], "As98": [1.5, -1.44, 4.44], "As87": [-1.61, 4.42, 1.38], "As65": [1.54, 4.51, -1.58], "As85": [4.35, 4.44, 1.46], "As101": [4.41, 1.42, 4.4], "As97": [1.61, 4.51, 4.36]}}, "change of HSE06's formation energy in a cell of twice the area, eV": 0.06, "higher_forms_without_the_electronic_search": {"r²SCAN": [{"eV_higher": 0.03, "net_spin_moment_mu_B": 0, "new_bonds_angstrom": {"As66–As71": 2.49, "As71–As81": 2.5, "As71–As88": 2.53}, "broken_bonds_angstrom": {"In57–As71": 4.32, "Ga63–As71": 4.57, "As71–Ga79": 4.55}}]}}, {"charge": "+2", "formation_energy_eV": {"HSE06": 3.07, "HISS": 3.31, "r²SCAN": 3.5}, "in_HSE06": {"net_spin_moment_mu_B": 1, "atoms": [{"atom": "As81", "bonds_angstrom": {"As88": 2.487, "As71": 2.499, "As66": 2.543}, "bond_angles_degrees": [102.9, 104.5, 104.7], "iao_charge": 0.11, "iao_charge_in_the_clean_stack": -0.17}, {"atom": "As88", "bonds_angstrom": {"As81": 2.487, "Ga80": 2.513, "Ga95": 2.535, "In90": 2.671}, "bond_angles_degrees": [105.1, 105.2, 106.1, 109.4, 113.0, 117.3], "iao_charge": -0.06, "iao_charge_in_the_clean_stack": -0.17}, {"atom": "As71", "bonds_angstrom": {"As81": 2.499, "Ga63": 2.531, "Ga79": 2.538, "In57": 2.662}, "bond_angles_degrees": [104.7, 106.7, 107.4, 107.7, 112.1, 117.4], "iao_charge": -0.05, "iao_charge_in_the_clean_stack": -0.17}, {"atom": "As66", "bonds_angstrom": {"Ga78": 2.541, "As81": 2.543, "Ga61": 2.549, "In58": 2.658}, "bond_angles_degrees": [106.0, 106.4, 109.6, 110.7, 110.9, 113.0], "iao_charge": -0.06, "iao_charge_in_the_clean_stack": -0.17}, {"atom": "In89", "bonds_angstrom": {"As103": 2.645, "As87": 2.654, "As97": 2.656}, "bond_angles_degrees": [102.5, 105.3, 108.5], "iao_charge": 0.14, "iao_charge_in_the_clean_stack": 0.25}, {"atom": "Ga77", "bonds_angstrom": {"As65": 2.412, "As85": 2.419, "As69": 2.427}, "bond_angles_degrees": [116.4, 117.7, 119.7], "iao_charge": 0.21, "iao_charge_in_the_clean_stack": 0.1}, {"atom": "Ga93", "bonds_angstrom": {"As98": 2.393, "As101": 2.404, "As86": 2.422}, "bond_angles_degrees": [116.5, 117.5, 119.6], "iao_charge": 0.2, "iao_charge_in_the_clean_stack": 0.11}], "distances_across_the_defect_angstrom": {"As81–As88": 2.49, "As81–As71": 2.5, "As81–As66": 2.54, "As88–As71": 3.9, "As88–As66": 3.98, "As71–As66": 3.99}, "new_bonds_angstrom": {"As66–As81": 2.54, "As71–As81": 2.5, "As81–As88": 2.49}, "broken_bonds_angstrom": {"Ga77–As81": 4.51, "As81–In89": 3.78, "As81–Ga93": 4.48}, "largest_move_of_a_host_atom_angstrom": {"within 5 Å": 2.5, "beyond": 0.11}, "hirshfeld_spins": {"In89": 0.35, "As97": 0.07, "Ga77": 0.06}, "hyperfine_couplings_MHz": [{"atom": "In89", "isotope": "In-115", "isotropic": 2188.2, "principal_values": [2090.1, 2093.9, 2380.5]}, {"atom": "As81", "isotope": "As-75", "isotropic": 624.8, "principal_values": [610.8, 630.3, 633.2]}, {"atom": "As97", "isotope": "As-75", "isotropic": 68.4, "principal_values": [45.4, 48.4, 111.4]}, {"atom": "As66", "isotope": "As-75", "isotropic": 67.6, "principal_values": [54.2, 54.5, 94.1]}], "localised_orbitals": [{"eV": -0.25, "spin": "up", "filling": 1.0, "share_on_the_near_atoms": 0.48, "largest_shares": {"In89": 0.25, "As97": 0.07, "As103": 0.04, "Ga77": 0.04}}, {"eV": 0.42, "spin": "down", "filling": 0.0, "share_on_the_near_atoms": 0.56, "largest_shares": {"In89": 0.21, "Ga77": 0.07, "Ga93": 0.06, "As81": 0.06}}, {"eV": 1.03, "spin": "up", "filling": 0.0, "share_on_the_near_atoms": 0.51, "largest_shares": {"As81": 0.13, "As66": 0.07, "Ga78": 0.06, "Ga79": 0.05}}, {"eV": 1.08, "spin": "down", "filling": 0.0, "share_on_the_near_atoms": 0.47, "largest_shares": {"As81": 0.11, "As66": 0.06, "Ga78": 0.06, "Ga77": 0.05}}], "included_correction_for_periodic_images_eV": 0.11, "near_atoms_angstrom": {"As81": [-0.01, 0.12, 0.12], "As66": [1.39, -1.37, -1.39], "As88": [-1.54, -1.45, 1.3], "As71": [-1.54, 1.33, -1.43], "In89": [0.15, 2.81, 2.78], "Ga95": [-2.89, 0.01, 2.87], "Ga78": [2.86, -2.92, -0.02], "Ga61": [2.85, 0.04, -2.95], "In90": [0.0, -2.93, 2.89], "In57": [-0.01, 2.9, -2.95], "Ga79": [-2.92, 2.94, -0.04], "In58": [-0.08, -2.94, -2.96], "Ga80": [-2.97, -2.95, -0.12], "Ga63": [-2.98, -0.06, -2.98], "Ga93": [3.21, -0.29, 3.22], "Ga77": [3.18, 3.28, -0.29], "As69": [4.28, 1.45, -1.46], "As103": [-1.46, 1.39, 4.32], "As86": [4.31, -1.5, 1.43], "As87": [-1.56, 4.36, 1.45], "As98": [1.5, -1.44, 4.44], "As65": [1.53, 4.51, -1.55], "As85": [4.34, 4.44, 1.48], "As101": [4.41, 1.42, 4.41], "As97": [1.55, 4.46, 4.31]}}, "change of HSE06's formation energy in a cell of twice the area, eV": 0.08, "higher_forms_without_the_electronic_search": {"r²SCAN": [{"eV_higher": 0.1, "net_spin_moment_mu_B": 1, "new_bonds_angstrom": {"As66–As71": 2.5, "As71–As81": 2.5, "As71–As88": 2.56}, "broken_bonds_angstrom": {"In57–As71": 3.7, "Ga63–As71": 4.54, "As71–Ga79": 4.49}}]}}, {"charge": "+1", "formation_energy_eV": {"HSE06": 2.83, "HISS": 3.32, "r²SCAN": 3.07}, "in_HSE06": {"net_spin_moment_mu_B": 0, "atoms": [{"atom": "As81", "bonds_angstrom": {"As88": 2.474, "Ga77": 2.504, "Ga93": 2.535, "In89": 2.676}, "bond_angles_degrees": [102.5, 105.1, 105.4, 110.5, 114.9, 117.2], "iao_charge": -0.06, "iao_charge_in_the_clean_stack": -0.17}, {"atom": "As88", "bonds_angstrom": {"As81": 2.474, "As66": 2.497, "As71": 2.521}, "bond_angles_degrees": [103.6, 105.1, 105.3], "iao_charge": 0.12, "iao_charge_in_the_clean_stack": -0.17}, {"atom": "As71", "bonds_angstrom": {"As88": 2.521, "Ga63": 2.551, "Ga79": 2.556, "In57": 2.655}, "bond_angles_degrees": [106.7, 108.3, 109.1, 109.5, 110.8, 112.3], "iao_charge": -0.06, "iao_charge_in_the_clean_stack": -0.17}, {"atom": "As66", "bonds_angstrom": {"As88": 2.497, "Ga61": 2.525, "Ga78": 2.55, "In58": 2.667}, "bond_angles_degrees": [103.2, 106.6, 107.3, 109.6, 112.1, 117.0], "iao_charge": -0.06, "iao_charge_in_the_clean_stack": -0.17}, {"atom": "Ga80", "bonds_angstrom": {"As84": 2.497, "As72": 2.504, "As68": 2.597, "In90": 2.969}, "bond_angles_degrees": [99.7, 99.8, 102.3, 103.4, 107.4, 141.3], "iao_charge": 0.01, "iao_charge_in_the_clean_stack": 0.1}, {"atom": "In90", "bonds_angstrom": {"As82": 2.703, "As104": 2.704, "As98": 2.817, "Ga80": 2.969}, "bond_angles_degrees": [89.7, 95.0, 101.1, 101.1, 105.0, 155.4], "iao_charge": 0.15, "iao_charge_in_the_clean_stack": 0.25}, {"atom": "Ga95", "bonds_angstrom": {"As103": 2.392, "As100": 2.405, "As83": 2.411}, "bond_angles_degrees": [116.8, 117.4, 120.8], "iao_charge": 0.21, "iao_charge_in_the_clean_stack": 0.11}], "distances_across_the_defect_angstrom": {"As81–As88": 2.47, "As88–As66": 2.5, "As88–As71": 2.52, "As81–As66": 3.91, "As81–As71": 3.96, "As71–As66": 3.99}, "new_bonds_angstrom": {"As66–As88": 2.5, "As71–As88": 2.52, "Ga80–In90": 2.97, "As81–As88": 2.47}, "broken_bonds_angstrom": {"Ga80–As88": 3.98, "As88–In90": 3.61, "As88–Ga95": 4.57}, "largest_move_of_a_host_atom_angstrom": {"within 5 Å": 2.56, "beyond": 0.24}, "localised_orbitals": [{"eV": 1.06, "spin": "both", "filling": 0.0, "share_on_the_near_atoms": 0.48, "largest_shares": {"Ga80": 0.08, "As88": 0.08, "In90": 0.07, "As71": 0.05}}], "included_correction_for_periodic_images_eV": 0.03, "near_atoms_angstrom": {"As88": [0.05, -0.07, 0.1], "As71": [-1.36, 1.39, -1.38], "As66": [1.56, -1.32, -1.44], "As81": [1.56, 1.48, 1.29], "In90": [-0.54, -2.83, 2.37], "Ga80": [-2.63, -3.02, 0.27], "Ga93": [2.82, -0.07, 2.85], "Ga63": [-2.85, -0.07, -2.86], "Ga79": [-2.84, 2.95, 0.01], "In89": [-0.02, 2.95, 2.86], "In58": [0.02, -2.93, -2.89], "Ga78": [2.93, -2.94, -0.02], "In57": [0.11, 2.94, -2.96], "Ga77": [3.01, 2.96, -0.12], "Ga61": [3.02, 0.06, -2.97], "As98": [1.24, -1.5, 4.1], "As68": [-4.09, -1.53, -1.27], "Ga95": [-3.27, 0.33, 3.23], "As82": [1.51, -4.33, 1.45], "As83": [-4.33, 1.53, 1.43], "As103": [-1.53, 1.45, 4.42], "As72": [-1.53, -4.46, -1.45], "As84": [-4.31, -4.43, 1.47], "As104": [-1.56, -4.45, 4.27], "As100": [-4.44, -1.41, 4.4]}}, "change of HSE06's formation energy in a cell of twice the area, eV": 0.16, "higher_forms_without_the_electronic_search": {"HSE06": [{"eV_higher": 0.19, "net_spin_moment_mu_B": 0, "new_bonds_angstrom": {"As66–As81": 2.53, "As71–As81": 2.49, "As81–As88": 2.48}, "broken_bonds_angstrom": {"Ga77–As81": 4.58, "As81–In89": 3.62, "As81–Ga93": 3.98}}], "r²SCAN": [{"eV_higher": 0.19, "net_spin_moment_mu_B": 0, "new_bonds_angstrom": {"As66–As81": 2.54, "As71–As81": 2.5, "As81–As88": 2.49}, "broken_bonds_angstrom": {"Ga77–As81": 4.56, "As81–In89": 3.57, "As81–Ga93": 3.97}}, {"eV_higher": 0.24, "net_spin_moment_mu_B": 0, "new_bonds_angstrom": {"In58–Ga78": 2.92, "As66–As71": 2.48, "As66–As81": 2.53, "As66–As88": 2.51}, "broken_bonds_angstrom": {"In58–As66": 3.67, "Ga61–As66": 4.61, "As66–Ga78": 3.98}}, {"eV_higher": 0.38, "net_spin_moment_mu_B": 0, "new_bonds_angstrom": {"In58–Ga61": 2.95, "As66–As71": 2.5, "As66–As81": 2.54, "As66–As88": 2.49}, "broken_bonds_angstrom": {"In58–As66": 3.61, "Ga61–As66": 4.0, "As66–Ga78": 4.56}}, {"eV_higher": 0.84, "net_spin_moment_mu_B": 0}]}}, {"charge": "0", "formation_energy_eV": {"HSE06": 3.64, "HISS": 4.39, "r²SCAN": 3.6}, "in_HSE06": {"net_spin_moment_mu_B": 1, "atoms": [{"atom": "As81", "bonds_angstrom": {"As88": 2.48, "Ga77": 2.507, "Ga93": 2.545, "In89": 2.686}, "bond_angles_degrees": [102.9, 105.1, 105.4, 110.6, 114.4, 117.2], "iao_charge": -0.06, "iao_charge_in_the_clean_stack": -0.17}, {"atom": "As88", "bonds_angstrom": {"As81": 2.48, "As66": 2.496, "As71": 2.522}, "bond_angles_degrees": [103.7, 105.1, 105.9], "iao_charge": 0.13, "iao_charge_in_the_clean_stack": -0.17}, {"atom": "As71", "bonds_angstrom": {"As88": 2.522, "Ga63": 2.549, "Ga79": 2.565, "In57": 2.65}, "bond_angles_degrees": [107.4, 108.8, 108.8, 109.6, 110.5, 111.7], "iao_charge": -0.06, "iao_charge_in_the_clean_stack": -0.17}, {"atom": "As66", "bonds_angstrom": {"As88": 2.496, "Ga61": 2.514, "Ga78": 2.559, "In58": 2.664}, "bond_angles_degrees": [103.4, 106.0, 106.3, 110.0, 113.5, 116.7], "iao_charge": -0.06, "iao_charge_in_the_clean_stack": -0.17}, {"atom": "Ga80", "bonds_angstrom": {"As72": 2.497, "As84": 2.497, "As68": 2.567, "In90": 2.998}, "bond_angles_degrees": [97.3, 103.0, 105.4, 107.6, 108.5, 133.4], "iao_charge": 0.0, "iao_charge_in_the_clean_stack": 0.1}, {"atom": "In90", "bonds_angstrom": {"As104": 2.748, "As98": 2.86, "As82": 2.911, "Ga80": 2.998}, "bond_angles_degrees": [81.7, 90.2, 92.5, 98.4, 101.3, 166.2], "iao_charge": 0.14, "iao_charge_in_the_clean_stack": 0.25}, {"atom": "Ga95", "bonds_angstrom": {"As103": 2.454, "As100": 2.472, "As83": 2.537}, "bond_angles_degrees": [104.9, 107.2, 109.5], "iao_charge": 0.03, "iao_charge_in_the_clean_stack": 0.11}], "distances_across_the_defect_angstrom": {"As81–As88": 2.48, "As88–As66": 2.5, "As88–As71": 2.52, "As81–As66": 3.91, "As81–As71": 3.97, "As71–As66": 4.01}, "new_bonds_angstrom": {"As66–As88": 2.5, "As71–As88": 2.52, "Ga80–In90": 3.0, "As81–As88": 2.48}, "broken_bonds_angstrom": {"Ga80–As88": 4.03, "As88–In90": 3.44, "As88–Ga95": 4.08}, "largest_move_of_a_host_atom_angstrom": {"within 5 Å": 2.55, "beyond": 0.22}, "hirshfeld_spins": {"Ga95": 0.2, "Ga80": 0.15, "In90": 0.08, "As103": 0.06}, "hyperfine_couplings_MHz": [{"atom": "Ga80", "isotope": "Ga-69", "isotropic": 1067.0, "principal_values": [1033.8, 1039.2, 1127.9]}, {"atom": "Ga95", "isotope": "Ga-69", "isotropic": 873.0, "principal_values": [824.9, 828.3, 965.7]}, {"atom": "In90", "isotope": "In-115", "isotropic": -567.0, "principal_values": [-598.5, -590.6, -511.8]}, {"atom": "As72", "isotope": "As-75", "isotropic": 115.8, "principal_values": [98.1, 100.9, 148.2]}], "localised_orbitals": [{"eV": 0.33, "spin": "up", "filling": 1.0, "share_on_the_near_atoms": 0.43, "largest_shares": {"Ga95": 0.15, "Ga80": 0.13, "In90": 0.07, "As103": 0.05}}, {"eV": 0.9, "spin": "down", "filling": 0.0, "share_on_the_near_atoms": 0.46, "largest_shares": {"Ga95": 0.14, "Ga80": 0.14, "In90": 0.08, "As72": 0.05}}, {"eV": 1.31, "spin": "up", "filling": 0.0, "share_on_the_near_atoms": 0.48, "largest_shares": {"As88": 0.12, "As71": 0.09, "Ga79": 0.05, "As66": 0.04}}, {"eV": 1.34, "spin": "down", "filling": 0.0, "share_on_the_near_atoms": 0.46, "largest_shares": {"As88": 0.12, "As71": 0.08, "Ga79": 0.05, "As66": 0.04}}], "included_correction_for_periodic_images_eV": -0.01, "near_atoms_angstrom": {"As88": [0.05, -0.09, 0.1], "As71": [-1.37, 1.38, -1.38], "As81": [1.56, 1.47, 1.3], "As66": [1.57, -1.33, -1.44], "In90": [-0.78, -2.5, 2.41], "Ga93": [2.84, -0.08, 2.86], "Ga63": [-2.85, -0.07, -2.87], "Ga80": [-2.7, -3.04, 0.17], "Ga79": [-2.87, 2.9, 0.04], "In89": [-0.04, 2.92, 2.9], "In58": [0.02, -2.94, -2.88], "Ga95": [-2.83, -0.1, 3.0], "Ga78": [2.9, -2.96, 0.03], "In57": [0.11, 2.95, -2.92], "Ga77": [3.01, 2.96, -0.1], "Ga61": [3.02, 0.06, -2.96], "As98": [1.26, -1.49, 4.13], "As68": [-4.14, -1.52, -1.32], "As83": [-4.21, 1.41, 1.51], "As82": [1.4, -4.21, 1.53], "As103": [-1.54, 1.42, 4.42], "As72": [-1.53, -4.5, -1.48], "As104": [-1.55, -4.41, 4.24], "As84": [-4.32, -4.43, 1.46], "As100": [-4.41, -1.4, 4.39]}}, "change of HSE06's formation energy in a cell of twice the area, eV": 0.14, "higher_forms_without_the_electronic_search": {"HSE06": [{"eV_higher": 0.41, "net_spin_moment_mu_B": 3}], "r²SCAN": [{"eV_higher": 0.2, "net_spin_moment_mu_B": 1, "new_bonds_angstrom": {"In58–Ga78": 2.92, "As66–As71": 2.48, "As66–As81": 2.53, "As66–As88": 2.51}, "broken_bonds_angstrom": {"In58–As66": 3.52, "Ga61–As66": 4.09, "As66–Ga78": 4.04}}]}}, {"charge": "−1", "formation_energy_eV": {"HSE06": 3.95, "HISS": 4.63, "r²SCAN": 3.57}, "in_HSE06": {"net_spin_moment_mu_B": 2, "atoms": [{"atom": "As81", "bonds_angstrom": {"Ga77": 2.459, "Ga93": 2.476, "In89": 2.644}, "bond_angles_degrees": [100.1, 101.2, 105.4], "iao_charge": -0.2, "iao_charge_in_the_clean_stack": -0.17}, {"atom": "As88", "bonds_angstrom": {"Ga80": 2.458, "Ga95": 2.476, "In90": 2.645}, "bond_angles_degrees": [100.1, 101.2, 105.3], "iao_charge": -0.2, "iao_charge_in_the_clean_stack": -0.17}, {"atom": "As71", "bonds_angstrom": {"Ga63": 2.485, "Ga79": 2.494, "In57": 2.639}, "bond_angles_degrees": [105.8, 108.1, 112.3], "iao_charge": -0.07, "iao_charge_in_the_clean_stack": -0.17}, {"atom": "As66", "bonds_angstrom": {"Ga61": 2.485, "Ga78": 2.493, "In58": 2.639}, "bond_angles_degrees": [105.8, 108.1, 112.3], "iao_charge": -0.07, "iao_charge_in_the_clean_stack": -0.17}], "distances_across_the_defect_angstrom": {"As88–As71": 3.62, "As81–As66": 3.62, "As81–As88": 3.8, "As81–As71": 3.92, "As88–As66": 3.92, "As71–As66": 4.16}, "largest_move_of_a_host_atom_angstrom": {"within 5 Å": 0.44, "beyond": 0.11}, "hirshfeld_spins": {"As66": 0.49, "As71": 0.49, "As81": 0.12, "As88": 0.12}, "hyperfine_couplings_MHz": [{"atom": "As71", "isotope": "As-75", "isotropic": 170.4, "principal_values": [86.1, 89.1, 335.8]}, {"atom": "As66", "isotope": "As-75", "isotropic": 170.1, "principal_values": [85.8, 88.9, 335.4]}, {"atom": "As81", "isotope": "As-75", "isotropic": 135.0, "principal_values": [117.8, 119.9, 167.4]}, {"atom": "As88", "isotope": "As-75", "isotropic": 133.9, "principal_values": [117.0, 119.1, 165.8]}], "localised_orbitals": [{"eV": -0.32, "spin": "up", "filling": 1.0, "share_on_the_near_atoms": 0.37, "largest_shares": {"As88": 0.12, "As81": 0.08, "As71": 0.04, "As66": 0.02}}, {"eV": 0.51, "spin": "down", "filling": 0.0, "share_on_the_near_atoms": 0.65, "largest_shares": {"As71": 0.17, "As66": 0.17, "As81": 0.07, "As88": 0.07}}, {"eV": 0.72, "spin": "down", "filling": 0.0, "share_on_the_near_atoms": 0.67, "largest_shares": {"As66": 0.23, "As71": 0.23, "As70": 0.04, "As67": 0.04}}], "included_correction_for_periodic_images_eV": 0.02, "near_atoms_angstrom": {"As88": [-1.43, -1.24, 1.14], "As81": [1.44, 1.24, 1.14], "As71": [-1.57, 1.36, -1.37], "As66": [1.58, -1.36, -1.37], "In89": [0.07, 2.8, 2.78], "In90": [-0.07, -2.8, 2.78], "Ga95": [-2.88, -0.06, 2.77], "Ga93": [2.89, 0.06, 2.77], "In57": [0.01, 2.88, -2.83], "In58": [0.0, -2.88, -2.83], "Ga80": [-2.9, -2.88, 0.04], "Ga77": [2.91, 2.88, 0.04], "Ga63": [-2.96, -0.02, -2.9], "Ga61": [2.96, 0.02, -2.9], "Ga79": [-2.95, 2.93, 0.0], "Ga78": [2.96, -2.93, 0.0], "As98": [1.54, -1.37, 4.31]}}, "change of HSE06's formation energy in a cell of twice the area, eV": 0.08, "higher_forms_without_the_electronic_search": {"HSE06": [{"eV_higher": 0.23, "net_spin_moment_mu_B": 0}], "r²SCAN": [{"eV_higher": 0.09, "net_spin_moment_mu_B": 0}, {"eV_higher": 0.38, "net_spin_moment_mu_B": 0, "new_bonds_angstrom": {"As66–As88": 2.51, "As71–As88": 2.53, "Ga80–In90": 2.78, "As81–As88": 2.49, "In90–Ga95": 2.77}, "broken_bonds_angstrom": {"Ga80–As88": 3.96, "As82–In90": 3.25, "As88–In90": 3.23, "As88–Ga95": 4.03}}]}}, {"charge": "−2", "formation_energy_eV": {"HSE06": 4.29, "HISS": 5.16, "r²SCAN": 3.75}, "in_HSE06": {"net_spin_moment_mu_B": 1, "atoms": [{"atom": "As81", "bonds_angstrom": {"Ga93": 2.462, "Ga77": 2.468, "In89": 2.634}, "bond_angles_degrees": [100.2, 100.5, 105.3], "iao_charge": -0.2, "iao_charge_in_the_clean_stack": -0.17}, {"atom": "As88", "bonds_angstrom": {"Ga80": 2.459, "Ga95": 2.464, "In90": 2.605}, "bond_angles_degrees": [101.0, 101.7, 103.7], "iao_charge": -0.21, "iao_charge_in_the_clean_stack": -0.17}, {"atom": "As71", "bonds_angstrom": {"Ga63": 2.451, "Ga79": 2.468, "In57": 2.599}, "bond_angles_degrees": [99.5, 102.4, 104.5], "iao_charge": -0.2, "iao_charge_in_the_clean_stack": -0.17}, {"atom": "As66", "bonds_angstrom": {"Ga61": 2.488, "Ga78": 2.498, "In58": 2.635}, "bond_angles_degrees": [107.3, 108.9, 113.8], "iao_charge": -0.05, "iao_charge_in_the_clean_stack": -0.17}], "distances_across_the_defect_angstrom": {"As88–As71": 3.54, "As81–As66": 3.64, "As81–As88": 3.75, "As81–As71": 3.76, "As88–As66": 3.94, "As71–As66": 4.01}, "largest_move_of_a_host_atom_angstrom": {"within 5 Å": 0.45, "beyond": 0.12}, "hirshfeld_spins": {"As66": 0.52}, "hyperfine_couplings_MHz": [{"atom": "As66", "isotope": "As-75", "isotropic": 307.8, "principal_values": [126.5, 128.7, 668.3]}, {"atom": "As81", "isotope": "As-75", "isotropic": 177.2, "principal_values": [161.2, 163.0, 207.3]}, {"atom": "As70", "isotope": "As-75", "isotropic": 23.0, "principal_values": [2.1, 2.9, 64.0]}, {"atom": "As54", "isotope": "As-75", "isotropic": 29.6, "principal_values": [14.8, 15.5, 58.4]}], "localised_orbitals": [{"eV": -0.1, "spin": "up", "filling": 1.0, "share_on_the_near_atoms": 0.43, "largest_shares": {"As81": 0.14, "As88": 0.09, "As66": 0.04, "As97": 0.03}}, {"eV": 0.05, "spin": "up", "filling": 1.0, "share_on_the_near_atoms": 0.36, "largest_shares": {"As88": 0.08, "As66": 0.06, "As81": 0.05, "As71": 0.03}}, {"eV": 0.2, "spin": "up", "filling": 1.0, "share_on_the_near_atoms": 0.48, "largest_shares": {"As71": 0.19, "As88": 0.09, "As67": 0.04, "As55": 0.04}}, {"eV": 0.21, "spin": "down", "filling": 1.0, "share_on_the_near_atoms": 0.53, "largest_shares": {"As71": 0.2, "As88": 0.11, "As81": 0.04, "As55": 0.04}}, {"eV": 0.89, "spin": "down", "filling": 0.0, "share_on_the_near_atoms": 0.67, "largest_shares": {"As66": 0.42}}], "included_correction_for_periodic_images_eV": 0.1, "near_atoms_angstrom": {"As81": [1.43, 1.2, 1.15], "As88": [-1.38, -1.28, 1.19], "As71": [-1.43, 1.24, -1.28], "As66": [1.59, -1.39, -1.4], "In89": [0.07, 2.79, 2.76], "Ga95": [-2.86, -0.09, 2.75], "Ga93": [2.89, 0.06, 2.78], "In90": [-0.09, -2.85, 2.82], "In57": [-0.11, 2.87, -2.82], "In58": [-0.03, -2.87, -2.85], "Ga77": [2.88, 2.86, 0.03], "Ga80": [-2.88, -2.87, 0.05], "Ga79": [-2.88, 2.87, -0.12], "Ga63": [-2.91, 0.11, -2.87], "Ga61": [2.95, 0.04, -2.92], "Ga78": [2.96, -2.94, 0.01], "As98": [1.55, -1.4, 4.31]}}, "change of HSE06's formation energy in a cell of twice the area, eV": 0.06, "higher_forms_without_the_electronic_search": {"r²SCAN": [{"eV_higher": 1.13, "net_spin_moment_mu_B": 1, "new_bonds_angstrom": {"As66–As81": 2.78, "As71–As81": 2.47, "Ga77–In89": 2.76, "As81–As88": 2.47, "In89–Ga93": 2.74}, "broken_bonds_angstrom": {"Ga77–As81": 4.01, "As81–Ga93": 4.08, "As87–In89": 3.32, "In89–As103": 3.07}}, {"eV_higher": 1.36, "net_spin_moment_mu_B": 1, "new_bonds_angstrom": {"In57–Ga63": 2.81, "In57–Ga79": 2.76, "As66–As71": 2.48, "As71–As81": 2.5, "As71–As88": 2.7}, "broken_bonds_angstrom": {"As49–In57": 3.07, "In57–As65": 3.08, "Ga63–As71": 3.89, "As71–Ga79": 4.0}}]}}, {"charge": "−3", "formation_energy_eV": {"HSE06": 4.87, "HISS": 5.96, "r²SCAN": 4.15}, "in_HSE06": {"net_spin_moment_mu_B": 0, "atoms": [{"atom": "As81", "bonds_angstrom": {"Ga93": 2.455, "Ga77": 2.468, "In89": 2.604}, "bond_angles_degrees": [101.1, 102.1, 104.3], "iao_charge": -0.19, "iao_charge_in_the_clean_stack": -0.17}, {"atom": "As88", "bonds_angstrom": {"Ga95": 2.456, "Ga80": 2.468, "In90": 2.604}, "bond_angles_degrees": [101.1, 102.1, 104.3], "iao_charge": -0.19, "iao_charge_in_the_clean_stack": -0.17}, {"atom": "As71", "bonds_angstrom": {"Ga63": 2.455, "Ga79": 2.455, "In57": 2.602}, "bond_angles_degrees": [99.9, 101.7, 105.0], "iao_charge": -0.2, "iao_charge_in_the_clean_stack": -0.17}, {"atom": "As66", "bonds_angstrom": {"Ga78": 2.455, "Ga61": 2.456, "In58": 2.602}, "bond_angles_degrees": [99.9, 101.7, 105.0], "iao_charge": -0.2, "iao_charge_in_the_clean_stack": -0.17}], "distances_across_the_defect_angstrom": {"As88–As71": 3.5, "As81–As66": 3.5, "As88–As66": 3.73, "As81–As71": 3.73, "As81–As88": 3.74, "As71–As66": 3.81}, "largest_move_of_a_host_atom_angstrom": {"within 5 Å": 0.41, "beyond": 0.09}, "localised_orbitals": [{"eV": 0.14, "spin": "both", "filling": 1.0, "share_on_the_near_atoms": 0.43, "largest_shares": {"As88": 0.12, "As81": 0.11, "Ga77": 0.03, "Ga80": 0.03}}, {"eV": 0.37, "spin": "both", "filling": 1.0, "share_on_the_near_atoms": 0.58, "largest_shares": {"As81": 0.11, "As88": 0.11, "As71": 0.1, "As66": 0.1}}, {"eV": 0.47, "spin": "both", "filling": 1.0, "share_on_the_near_atoms": 0.51, "largest_shares": {"As66": 0.14, "As71": 0.14, "As67": 0.04, "As70": 0.04}}], "included_correction_for_periodic_images_eV": 0.23, "near_atoms_angstrom": {"As88": [-1.39, -1.26, 1.19], "As81": [1.39, 1.26, 1.2], "As66": [1.44, -1.25, -1.25], "As71": [-1.44, 1.25, -1.25], "Ga95": [-2.87, -0.07, 2.75], "Ga93": [2.87, 0.07, 2.75], "In90": [-0.08, -2.85, 2.79], "In89": [0.08, 2.85, 2.79], "In57": [-0.09, 2.85, -2.8], "In58": [0.09, -2.85, -2.8], "Ga80": [-2.87, -2.86, 0.04], "Ga77": [2.87, 2.86, 0.04], "Ga61": [2.89, -0.1, -2.85], "Ga63": [-2.89, 0.1, -2.85], "Ga78": [2.9, -2.88, -0.13], "Ga79": [-2.9, 2.88, -0.13], "As98": [1.54, -1.38, 4.31]}}, "change of HSE06's formation energy in a cell of twice the area, eV": -0.01}], "charges_tried_and_not_held": {"r²SCAN": {"−4": "an electron lay in the stack's own empty states, wholly or in part"}}, "agreement_of_the_functionals": {"formation_energies_of_one_sign": "7 of 7"}, "run_times": ["r²SCAN relaxation in our DFT code, 34 runs (191 to 192 atoms): 85 to 1,273 s each on 16 vCPUs (AMD EPYC, AMD EPYC 9755, Intel Xeon, Intel Xeon 6975P-C).", "search of the defect's forms with the learned potential PET-MAD, 2 runs (191 atoms): 139 to 187 s each on 16 vCPUs (Intel Xeon).", "r²SCAN single point with a search for lower states in our DFT code, 6 runs (191 to 192 atoms): 127 to 1,024 s each on 32 vCPUs (AMD EPYC, AMD EPYC 9755, Intel Xeon).", "r²SCAN rough single points on the proposed forms in our DFT code, 8 runs (191 atoms): 149 to 590 s each on 16 vCPUs (AMD EPYC, Intel Xeon).", "r²SCAN relaxation in our DFT code, 35 runs (191 atoms): 157 to 964 s each on 32 vCPUs (AMD EPYC, Intel Xeon).", "relaxations with a learned potential, and not DFT, 12 runs (191 atoms): 2 to 16 s each on one shared H100.", "r²SCAN relaxation in our DFT code, 2 runs (191 to 192 atoms): 13 to 24 s each on one H100.", "r²SCAN single point with a search for lower states in our DFT code, 2 runs (191 atoms): 16 to 19 s each on one H100.", "HSE06 relaxation in our DFT code (192 atoms): 293 s on 32 vCPUs (AMD EPYC).", "HSE06 single point with a search for lower states in our DFT code (192 atoms): 58 s on one H200.", "HSE06 relaxation in our DFT code, 18 runs (191 to 384 atoms): 20 to 168 s each on one H100.", "HSE06 single point with a search for lower states in our DFT code, 17 runs (191 atoms): 60 to 116 s each on one H100.", "HISS single point with a search for lower states in our DFT code, 8 runs (191 to 192 atoms): 74 to 130 s each on one H100.", "TASK single point with a search for lower states in our DFT code, 7 runs (191 atoms): 16 to 31 s each on one H100.", "TASK single point with a search for lower states in our DFT code (192 atoms): 143 s on 32 vCPUs (AMD EPYC)."]}